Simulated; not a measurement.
{"formula": "Sr2Ag2Zn15", "space_group": "R-3m", "property": "plasma frequency and Fermi velocity", "method": {"name": "r²SCAN", "program": "The DFT code and BoltzTraP2 26.3.1", "known_error": "In our tests on 28 metals, its plasma frequencies missed the measured ones by 13% in the median and were mostly too high, most of all in the magnets Fe and FeSn, at 1.7 and 2.6 times the measured."}, "notes": ["BoltzTraP2 interpolated the bands from 3984 irreducible k-points. The sums over the Fermi surface are at 300 K, without spin–orbit coupling. The plasma frequency is Drude's, unscreened. All electrons are taken to have one mean free path λ, which isn't calculated. Correlations that make electrons heavier are left out."], "structure": {"cell": {"a": 9.18, "c": 13.165}, "sites": [["Sr", "6c", 0, 0, 0.3434], ["Ag", "6c", 0, 0, 0.1061], ["Zn", "9d", 0.5, 0, 0.5], ["Zn", "18f", 0.2905, 0, 0], ["Zn", "18h", 0.1648, 0.8352, 0.4901]], "relaxed_in": "r²SCAN", "starting_structure": "a calculated one from the Alexandria database"}, "values": {"plasma_frequency_eV": 4.93, "rms_fermi_velocity_1e5_m_per_s": 6.87, "resistivity_times_mean_free_path_1e-16_ohm_m2": 15.1, "lowest_plasma_frequency_eV": 4.35, "highest_plasma_frequency_eV": 5.92, "resistivity_times_mean_free_path_along_best_axis_1e-16_ohm_m2": 11.1, "resistivity_times_mean_free_path_along_worst_axis_1e-16_ohm_m2": 18.4}, "ground_state": {"method": "r²SCAN", "program": "dft", "energy_above_hull_meV_per_atom": 35, "magnetic_order": "none"}, "notes_on_the_results": {"notes": ["The plasma frequency is 4.35 eV in the ab plane and 5.92 along c, with a root mean square of 4.93. On their own k-mesh, these sums have 0.33 states per eV and atom at the Fermi level.", "The resistivity times λ is 18.4 × 10⁻¹⁶ Ω m² in the ab plane and 11.1 along c, with a harmonic mean of 15.1."]}, "run_times": {"this_property": ["r²SCAN single point with band energies, 13 runs (19 atoms, 175 k-points): from 15 s (bands at 35 k-points) to 3.4 min (bands at 568 k-points) on 16 vCPUs, summing to 20 min.", "BoltzTraP2, band interpolation and Boltzmann transport, 5 runs (19 atoms): from 3 s (8 bands, 35 irreducible k-points) to 15 s (8 bands, 1,353 irreducible k-points) on 4 vCPUs (Intel Xeon), summing to 35 s.", "BoltzTraP2, band interpolation and Boltzmann transport (19 atoms, 9 bands, 3,984 irreducible k-points): 78 s on 32 vCPUs (Intel Xeon).", "Together these used 6.1 vCPU-hours."]}}